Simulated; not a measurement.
{"title": "Selective deposition: MoO₂Cl₂ [dichlorodioxomolybdenum] on a layer of the inhibitor SiMe₃(NMe₂) [(dimethylamino)trimethylsilane] on Si(100)-(2×1), with one OH and one H on each dimer, and every OH on the same side of the row", "layer": {"each_molecule_binds_by": "SiMe₃(NMe₂) + H* → SiC₃H₉* + C₂H₇N", "molecules_in_the_full_cell": 4, "molecules_per_nm2": 3.4, "note": "The layer is taken as given here, whether or not it would form and last at a process's temperature."}, "notation": "A star marks what is bound to the surface, and an inhibitor's group is written as its formula in square brackets.", "series": [{"series": "Selective deposition: MoO₂Cl₂ [dichlorodioxomolybdenum] on a layer of SiMe₃(NMe₂) [(dimethylamino)trimethylsilane] on each surface", "what_changes": "the surface"}, {"series": "Selective deposition: each precursor on a layer of SiMe₃(NMe₂) [(dimethylamino)trimethylsilane] on Si(100)-(2×1), with one OH and one H on each dimer, and every OH on the same side of the row", "what_changes": "the precursor"}, {"series": "Selective deposition: MoO₂Cl₂ [dichlorodioxomolybdenum] on a layer of each inhibitor on Si(100)-(2×1), with one OH and one H on each dimer, and every OH on the same side of the row", "what_changes": "the inhibitor"}], "method": {"slab": "The slab was cut from the bulk crystal, with 7 atomic layers and an H-capped back. The lowest 2 layers and their H are held. The best arrangements from annealing with the learned potential PET-MAD-S were at most 0.01 eV lower in DFT. Learned potentials proposed the layer's packing. For this record DFT relaxed all but the 32 held atoms of the slab's 132 (Si₆₀C₁₂H₅₆O₄), in a periodic cell of 10.87 by 10.87 Å at 90° (1.18 nm²) that is 30 Å high. Those atoms and that height are the full layer's.", "dft": "Plane-wave PAW DFT, with a cutoff of 540 eV (around which the plane waves fade out), a 2×2 mesh of k-points shifted from Γ by 0.5 and 0.5 of a step, Gaussian smearing of 0.01 eV and a dipole correction. Each gas is one molecule in a box, at the same cutoff. Structures were converged on r²SCAN+rVV10's own forces, to 0.05 eV/Å, or at worst 0.1, unless a doubt says otherwise, by our optimiser, in which a learned potential only chooses the next point. Each energy is then a single point with a search for lower electronic states, magnetic ones included. The values in HSE06-D3(BJ), optB88-vdW and rev-vdW-DF2 are such single points on r²SCAN+rVV10's structures, and not those methods' own minima or saddles.", "search": "The structures were proposed by the potential PET-MAD (PET-MAD-S 1.6, learned from r²SCAN without spin), with D3(BJ) added. For binding, the whole precursor was dropped on the layer from up to 32 starts, and the lowest were briefly annealed with the layer. A reaction's own start counts as bound too, unless the potential's way in to it has a hump that would hinder it. A lower start behind such a hump is noted, or listed as a reaction if it binds by over 1.8 eV. Each search's energies count from the lowest, in DFT, of a few forms of the layer alone, among them any lower one that it had itself made. These reactions were searched, unless a note says otherwise: the sort that is fastest on the clean face and up to two others, at the roomiest places that the layer leaves, and the likeliest of a few sorts of attack on the inhibitor. For each, the precursor was lowered into the layer from up to 32 starts, held with its bonds half made, and annealed. The lowest structures were climbed to saddles, or scanned along those bonds. Where the top was low, the precursor was also drawn back out by stages, to look for a higher point on its way in. DFT then converged the best path's top and its products, but didn't follow the path between them. A saddle has a negative curvature in DFT along the reacting bonds, and may have soft unstable motions besides. Where none was reached, the top is a structure that springs held, without the springs' energy, which can lie above or below the true saddle. Where the way in has a top too, the values are for the one whose free energy at 500 K is estimated to be higher, and each rate takes whichever is higher by its own method and temperature. A second learned potential also annealed some of the best structures, and its structure is used where DFT found that clearly lower. A lower pose or path, or another reaction altogether, may exist.", "warnings": "The optimiser's points go through the program's interface for dynamics, which can warn of a trajectory's energy whenever the search jumps to an unrelated structure. A real change of electronic state at a given structure shows against its single point, and is then listed as a doubt.", "states": "All of these are r²SCAN+rVV10's, unless a key names another method. An atom's number is its place in the cell, and a bonded neighbour is any atom within about 1.3 times the sum of the covalent radii, which at a saddle can be a mere contact. Energies count from the surface before the step, with any arriving gas far away. Bader's charges are left out where their basins were doubtful, and on a slab with covalent bonds between like atoms, where their signs can mislead. Löwdin's are on another scale, and are too positive by the electrons that their orbitals miss, as their mean shows. Atoms' moments are Hirshfeld's. A slab's gap and edges are those of the whole thin slab at its k-points, surface states and underside included, so they aren't the material's own. Those points omit Γ, so they can overstate even the slab's gap, and serve only to compare states. The dipole is the whole cell's, and is positive where its positive end is on top. The room above a site is the mean distance to the inhibitors' nearest heavy atom from points 1.5, 3 and 4.5 Å above it, each counted up to 6 Å. Positions are those of the precursor and the atoms that hold it, with the vacuum along +z.", "rates": "Rates are by transition-state theory, from each named method's energies on r²SCAN+rVV10's structures, with a value for each temperature. The spread is the range of the methods' logarithms. rev-vdW-DF2 and optB88-vdW are close kin, so their agreement shows little. Gases are ideal, with their translation, rigid rotation, symmetry number and spin. Calculated vibrations are r²SCAN+rVV10's harmonic ones, of the whole molecule and of the surface's light atoms that it engages. A small imaginary one counts as real, and any under 50 cm⁻¹ is raised to that. Vibrations from the clean face are r²SCAN+rVV10's harmonic ones for the same sort of state without the inhibitor, so they leave out any entropy that crowding takes. Estimated vibrations come from a rule of ours, which turns a gas's rigid motions into soft vibrations and is fitted to calculated ones, so their prefactors are only typical ones. On 919 calculated states, most of them outside that fit, it misses the free energy's thermal part by 12% on average (about 13-fold in a rate at 280 °C), and by far more with bulky ligands, so it's shifted to match a like calculated state where there is one. Every site is taken to cover 0.2 nm², to match the calculated one, to ignore its neighbours and to trap each molecule that strikes it while it's empty. Desorption follows from that by detailed balance. “At once” marks a constant over kT/h, about 10¹³ s⁻¹, where this theory fails and no spread is given. A reaction's rate is how fast an unreacted site is converted for good, if that were its only reaction. A product can fall back until its by-product leaves, or until a further step uses it up, which is assumed to take a second. Only the time that a site spends unreacted is counted, so a rate can exceed that step's. The rate includes the wait for a molecule, so it can't exceed the collisions, and methods that all reach that limit may still differ on the barrier. Tunnelling, other conformers and a weakly bound molecule's free gliding are left out, so the spread isn't the whole error. These are single steps on an ideal face, and not rates of growth."}, "known_errors": ["This method's transition states missed our check against measurements: r²SCAN+rVV10 put 18 of 19, mostly of small molecules on silicon and metals, lower against the gas than experiments do, and was off by 0.38 eV on average (76% of their mean size, or 3.7 decades in a rate at 250 °C), and rev-vdW-DF2 by 0.30 eV (59%). A second check judged r²SCAN+rVV10's mean errors by pass marks that we fixed beforehand. Its measurements are mostly of small molecules, and its desorptions mostly of weakly bound ones, near 200 K. The 55 free-energy barriers to desorption from metals were 22% off, mostly too high, which passes, but is no better than guessing one value for all (rev-vdW-DF2 was 30% off, mostly too low, and misses). Without Au and Ag r²SCAN+rVV10's error is 32%, which would miss. The 31 on bare oxides and graphite were 18% off, which passes (rev-vdW-DF2 was 29% off, and misses). The 20 prefactors of desorption were 1.5 decades off, mostly too high, which only just passes, but is no better than guessing one value for all. The 16 free-energy barriers to a first reaction on metals were 26% off, mostly too low, which misses (rev-vdW-DF2 was 26% off, mostly too low, and misses). The 14 free-energy barriers to a layer's decomposition on metals were 51% off, mostly too high, which misses, and is no better than guessing one value for all (rev-vdW-DF2 was 50% off, and misses). The worst was four times too high, in a perfect layer that left its fragments no free site, and 3 more layers gave no value. The 10 chances that a precursor reacts at a collision were 4.2 decades off, too high in 8, which misses, and is no better than guessing one value for all (rev-vdW-DF2 was 4.0 decades off, too high in 8, and misses). About half of those references are our estimates from the dose that saturates a face, whereas the calculation is for its best site. The 12 chances that H₂ or CH₄ reacts at a collision with a metal were 1.6 decades off, too high in 12, which passes (rev-vdW-DF2 was 1.0 decades off, too high in 10, and passes). The 43 full layers' densities were 27% off, which misses. On metals the outcome was right for 42 of 43 molecules that react on heating, and 18 of 27 that leave whole, which misses. Another 5 of its slowest cases hadn't ended. No rate was checked for a precursor of Mo, Ru or Hf, on a native oxide, or for any precursor on a layer.", "The layer is one packing in a small periodic cell, on an ideal slab, and a missing molecule repeats in every cell. A real layer has a range of gaps, and boundaries and dirt, and can spread aside to make room. A co-reactant can also change it, as by hydrolysing a silane's remaining ligands. So these numbers don't say whether a real film grows. No barrier in a layer has been checked against a measurement.", "Forty cases on layers were searched again, from another seed and with twice the effort. In r²SCAN+rVV10, 76 bound states moved by 0.06 eV on average (5% of the binding), and three were lower by 0.2 to 0.9 eV. 126 reactions' tops moved by 0.15 eV (13% of their mean distance from the gas's level): 12 were lower by 0.2 to 1.3 eV, and 14 higher by 0.2 to 1.0. So the fastest rate at 250 °C moved over a hundredfold on 17 of 75 faces. Both searches share their potentials and their rules for sites, and can miss the same path.", "Outside the rates, energies are electronic ones, extrapolated to no smearing, with no zero-point, thermal or entropy terms and no spin–orbit coupling. They hold for this slab and coverage, and the slab's size wasn't varied for this case.", "These are calculated steps on ideal slabs, and no forecast of whether or where a film grows, even where the methods agree. A rule that we built on such steps called 22 of 50 published cases of selective deposition rightly (44%), where always saying “no selectivity” gets 25."], "on_the_full_layer": {"the_layer_alone": {"room_above_the_roomiest_site_Å": 2.8, "loewdin_charges_e": {"mean of all atoms": 0.03}, "gap_eV": {"r²SCAN+rVV10": 1.53, "HSE06-D3(BJ)": 1.97}, "band_edges_from_the_vacuum_eV": {"r²SCAN+rVV10": {"highest_filled": -4.52, "lowest_empty": -2.99}, "HSE06-D3(BJ)": {"highest_filled": -4.79, "lowest_empty": -2.82}}, "dipole_e_Å": 0.45}, "binding": {"value": {"quantity": "adsorption energy of the whole precursor, which is negative where it binds", "eV": {"r²SCAN+rVV10": -0.33, "HSE06-D3(BJ)": -0.41, "optB88-vdW": -0.44, "rev-vdW-DF2": -0.29}, "agreement": "The slab's 4 methods with dispersion agree on the sign, and span 0.15 eV, or 45% of r²SCAN+rVV10's value."}, "held_by": "no bond or hydrogen bond, going by distances", "shortest_distances_Å": {"its Mo to an inhibitor's H": 3.25}, "height_of_its_Mo_above_the_undisturbed_layer's_highest_heavy_atom_Å": 2.1}, "reactions": [{"sort": "an attack across the Si–O bond that anchors the inhibitor", "equation": "O–[C₃H₉Si]* + MoO₂Cl₂ → O–MoOCl₂(O[C₃H₉Si])*", "outcome": "DFT converged a saddle, which in the learned potential leads from the whole precursor to the products. On the way in between the inhibitors, the potential found no hump that lay above both its own top of the reaction and a level 1.1 eV under the gas.", "doubts": ["Some of these results are doubtful; see the notes after them."], "values": [{"quantity": "energy of the saddle, from the layer and the gas apart", "eV": {"r²SCAN+rVV10": 2.01, "HSE06-D3(BJ)": 2.23, "optB88-vdW": 1.92, "rev-vdW-DF2": 2.15}, "agreement": "The slab's 4 methods with dispersion agree on the sign, and span 0.31 eV, or 15% of r²SCAN+rVV10's value."}, {"quantity": "barrier, from the bound precursor to the saddle", "eV": {"r²SCAN+rVV10": 2.35, "HSE06-D3(BJ)": 2.65, "optB88-vdW": 2.36, "rev-vdW-DF2": 2.43}, "agreement": "The slab's 4 methods with dispersion span 0.30 eV, or 13% of r²SCAN+rVV10's value."}, {"quantity": "reaction energy with all the products on the surface, from the layer and the gas apart", "eV": {"r²SCAN+rVV10": 0.43, "HSE06-D3(BJ)": 0.48, "optB88-vdW": 0.44, "rev-vdW-DF2": 0.6}, "agreement": "The slab's 4 methods with dispersion agree on the sign, and span 0.17 eV, or 40% of r²SCAN+rVV10's value."}], "states": [{"state": "the reaction's top", "energy_eV": 2.01, "lengths_Å": {"Si120–O134": 1.69, "Mo133–O74": 2.98, "Si120–O74": 2.93}, "height_of_its_Mo_above_the_undisturbed_layer's_highest_heavy_atom_Å": 0.3, "bonded_neighbours_Å": {"O74": "Si50 1.58", "Si120": "O134 1.69, C121 1.86, C125 1.86, C129 1.87", "Mo133": "O135 1.66, O134 1.83, Cl137 2.27, Cl136 2.32", "O134": "Si120 1.69, Mo133 1.83"}, "loewdin_charges_e": {"O74": -0.84, "Si120": 1.38, "Mo133": 1.5, "O134": -0.66, "mean of all atoms": 0.03}, "moments_muB": {"cell": 1.0, "Mo133": 0.6}, "gap_eV": {"r²SCAN+rVV10": 0.0, "HSE06-D3(BJ)": 0.0}, "dipole_e_Å": -0.26}, {"state": "the products on the surface", "energy_eV": 0.43, "lengths_Å": {"Si120–O134": 1.7, "Mo133–O74": 1.85, "Si120–O74": 4.42}, "height_of_its_Mo_above_the_undisturbed_layer's_highest_heavy_atom_Å": -1.2, "bonded_neighbours_Å": {"O74": "Si50 1.68, Mo133 1.85", "Si120": "O134 1.70, C129 1.85, C121 1.85, C125 1.86", "Mo133": "O135 1.66, O134 1.85, O74 1.85, Cl136 2.36, Cl137 2.37", "O134": "Si120 1.70, Mo133 1.85"}, "loewdin_charges_e": {"O74": -0.65, "Si120": 1.39, "Mo133": 1.64, "O134": -0.66, "mean of all atoms": 0.03}, "gap_eV": {"r²SCAN+rVV10": 0.54, "HSE06-D3(BJ)": 0.97}, "dipole_e_Å": 0.17}], "positions_Å": {"the reaction's top": "Si50 6.04 7.58 15.26; O74 5.91 7.77 16.83; Si120 3.81 9.10 18.38; C121 2.79 8.40 16.98; C125 2.81 9.78 19.79; C129 5.05 10.39 17.86; Mo133 6.14 7.27 19.76; O134 4.50 7.74 19.10; O135 6.92 8.63 20.31; Cl136 7.84 5.71 19.45; Cl137 5.42 6.36 21.70"}, "notes_on_the_results": {"doubts": ["r²SCAN+rVV10 gives the reaction's top a moment that doesn't fit its count of electrons, so part of an electron has probably moved between the precursor and the face."]}}], "not_searched": ["The layer leaves no site for exchange of its Cl with the face's O–H.", "The clean face's reaction MoO₂Cl₂ → MoOCl₂(H)* + O*, with what it took from the face in brackets wasn't searched here.", "The clean face's reaction O–H* + MoO₂Cl₂ → O–MoOCl₂(OH)* wasn't searched here.", "The clean face's reaction Si–H* + MoO₂Cl₂ → Si–(MoO₂Cl₂·H)* wasn't searched here."], "rates": {"celsius": [250, 400, 550], "gas_pressure_Pa": 10, "log10_collisions_with_a_site_per_second": [4.2, 4.2, 4.1], "the_whole_molecule": {"vibrations": "estimated", "entropy_of_adsorption_J_per_mol_K_at_400_C_and_1_bar": -163, "desorption": {"log10_rate_constant_per_second": {"r²SCAN+rVV10": ["at once", "at once", "at once"], "rev-vdW-DF2": ["at once", "at once", "at once"], "optB88-vdW": ["at once", "at once", "at once"], "HSE06-D3(BJ)": ["at once", "at once", "at once"]}}, "log10_share_of_sites_taken_if_it_did_not_react": {"r²SCAN+rVV10": [-10.4, -10.9, -11.1], "rev-vdW-DF2": [-10.8, -11.2, -11.4], "optB88-vdW": [-9.4, -10.1, -10.5], "HSE06-D3(BJ)": [-9.6, -10.3, -10.7], "spread": [1.4, 1.1, 0.9]}}, "reactions": [{"equation": "O–[C₃H₉Si]* + MoO₂Cl₂ → O–MoOCl₂(O[C₃H₉Si])*, where the inhibitor's group is in square brackets", "note": "By r²SCAN+rVV10 at 400 °C its product mostly falls back, so its rate rests on the assumed further step, and would be higher if that is quicker.", "vibrations": "estimated", "over_its_transition_state_from_the_bound_molecule": {"log10_prefactor_per_second_at_400_C": 11.8, "arrhenius_activation_energy_eV_at_400_C": {"r²SCAN+rVV10": 2.27, "rev-vdW-DF2": 2.35, "optB88-vdW": 2.28, "HSE06-D3(BJ)": 2.57}, "log10_rate_constant_per_second": {"r²SCAN+rVV10": [-10.0, -5.2, -2.1], "rev-vdW-DF2": [-10.8, -5.8, -2.6], "optB88-vdW": [-10.1, -5.2, -2.1], "HSE06-D3(BJ)": [-12.9, -7.4, -3.9], "spread": [2.9, 2.2, 1.8]}}, "log10_reverse_rate_constant_per_second": {"r²SCAN+rVV10": [-2.3, 1.2, 3.5], "rev-vdW-DF2": [-1.9, 1.5, 3.7], "optB88-vdW": [-1.2, 2.0, 4.1], "HSE06-D3(BJ)": [-3.9, 0.0, 2.5], "spread": [2.7, 2.0, 1.6]}, "log10_rate_of_first_reaching_its_product_per_site_per_second": {"r²SCAN+rVV10": [-20.4, -16.0, -13.2], "rev-vdW-DF2": [-21.7, -17.0, -14.0], "optB88-vdW": [-19.5, -15.3, -12.6], "HSE06-D3(BJ)": [-22.5, -17.7, -14.6], "spread": [3.0, 2.4, 2.0]}, "log10_rate_per_site_per_second": {"r²SCAN+rVV10": [-20.4, -17.3, -16.7], "rev-vdW-DF2": [-21.7, -18.6, -17.7], "optB88-vdW": [-19.5, -17.3, -16.8], "HSE06-D3(BJ)": [-22.5, -18.0, -17.0], "spread": [3.0, 1.3, 1.0]}}]}}, "on_the_layer_with_one_molecule_missing": {"the_layer_alone": {"room_above_the_roomiest_site_Å": 3.8, "loewdin_charges_e": {"mean of all atoms": 0.04}, "gap_eV": {"r²SCAN+rVV10": 1.52, "HSE06-D3(BJ)": 1.97}, "band_edges_from_the_vacuum_eV": {"r²SCAN+rVV10": {"highest_filled": -4.58, "lowest_empty": -3.05}, "HSE06-D3(BJ)": {"highest_filled": -4.86, "lowest_empty": -2.89}}, "dipole_e_Å": 0.41}, "binding": {"value": {"quantity": "adsorption energy of the whole precursor, which is negative where it binds", "eV": {"r²SCAN+rVV10": -0.82, "HSE06-D3(BJ)": -0.93, "optB88-vdW": -0.89, "rev-vdW-DF2": -0.66}, "agreement": "The slab's 4 methods with dispersion agree on the sign, and span 0.27 eV, or 33% of r²SCAN+rVV10's value."}, "held_by": "bonding of its Mo to the face's O", "shortest_distances_Å": {"its Mo to the face's O": 2.31}, "height_of_its_Mo_above_the_undisturbed_layer's_highest_heavy_atom_Å": -1.1}, "reactions": [{"sort": "exchange of its Cl with the face's O–H", "equation": "O–H* + MoO₂Cl₂ → O–MoO₂Cl* + HCl", "outcome": "DFT converged a saddle. On the way in between the inhibitors, the potential found no hump that lay above both its own top of the reaction and a level 1.1 eV under the gas.", "doubts": ["Some of these results are doubtful; see the notes after them."], "values": [{"quantity": "energy of the saddle, from the layer and the gas apart", "eV": {"r²SCAN+rVV10": 0.07, "HSE06-D3(BJ)": -0.03, "optB88-vdW": -0.03, "rev-vdW-DF2": 0.17}, "agreement": "The slab's 4 methods with dispersion lie on both sides of zero, and span 0.20 eV, about a value near zero."}, {"quantity": "barrier, from the bound precursor to the saddle", "eV": {"r²SCAN+rVV10": 0.89, "HSE06-D3(BJ)": 0.9, "optB88-vdW": 0.86, "rev-vdW-DF2": 0.83}, "agreement": "The slab's 4 methods with dispersion span 0.07 eV, or 8% of r²SCAN+rVV10's value."}, {"quantity": "that top less the same reaction's on the clean face, each from its own reactants apart, in its own cell and at its own best site, which needn't be the same one", "eV": {"r²SCAN+rVV10": 0.31, "HSE06-D3(BJ)": 0.26, "optB88-vdW": 0.23, "rev-vdW-DF2": 0.31}, "agreement": "The slab's 4 methods with dispersion agree on the sign, and span 0.08 eV, or 26% of r²SCAN+rVV10's value."}, {"quantity": "reaction energy with its last product in the gas, from the layer and the gas apart", "eV": {"r²SCAN+rVV10": -0.32, "HSE06-D3(BJ)": -0.55, "optB88-vdW": -0.48, "rev-vdW-DF2": -0.31}, "agreement": "The slab's 4 methods with dispersion agree on the sign, and span 0.24 eV, or 75% of r²SCAN+rVV10's value."}], "states": [{"state": "the reaction's top", "energy_eV": 0.07, "lengths_Å": {"H74–Cl125": 1.4, "Mo121–O73": 2.0, "O73–H74": 1.48, "Mo121–Cl125": 2.68}, "height_of_its_Mo_above_the_undisturbed_layer's_highest_heavy_atom_Å": -1.3, "bonded_neighbours_Å": {"O73": "Si49 1.71, Mo121 2.00", "H74": "Cl125 1.40", "Mo121": "O122 1.68, O123 1.68, O73 2.00, Cl124 2.30, Cl125 2.68", "Cl125": "H74 1.40, Mo121 2.68"}, "loewdin_charges_e": {"O73": -0.73, "H74": 0.26, "Mo121": 1.61, "Cl125": -0.18, "mean of all atoms": 0.04}, "gap_eV": {"r²SCAN+rVV10": 1.15, "HSE06-D3(BJ)": 1.78}, "dipole_e_Å": 0.02}, {"state": "the surface without what leaves", "energy_eV": -0.32, "lengths_Å": {"Mo121–O73": 1.85}, "height_of_its_Mo_above_the_undisturbed_layer's_highest_heavy_atom_Å": -1.3, "bonded_neighbours_Å": {"O73": "Si49 1.69, Mo121 1.85", "Mo121": "O122 1.69, O123 1.69, O73 1.85, Cl124 2.27"}, "loewdin_charges_e": {"O73": -0.69, "Mo121": 1.66, "mean of all atoms": 0.04}, "gap_eV": {"r²SCAN+rVV10": 1.39, "HSE06-D3(BJ)": 1.95}, "dipole_e_Å": 0.05}], "positions_Å": {"the reaction's top": "Si49 3.29 4.81 14.96; O73 3.04 4.82 16.65; H74 2.42 3.60 17.21; Mo121 4.38 4.63 18.13; O122 3.74 5.62 19.32; O123 5.63 5.49 17.41; Cl124 5.59 3.10 19.33; Cl125 2.60 2.61 18.18"}, "notes_on_the_results": {"doubts": ["Its saddle wasn't followed down to the reactants and the products.", "In the learned potential its products didn't keep the equation's bonds while they lay together on the surface, so only their energy apart is given."]}}, {"sort": "an attack across the Si–O bond that anchors the inhibitor", "equation": "O–[C₃H₉Si]* + MoO₂Cl₂ → O–MoOCl₂(O[C₃H₉Si])*"}], "not_searched": ["The clean face's reaction MoO₂Cl₂ → MoOCl₂(H)* + O*, with what it took from the face in brackets wasn't searched here.", "The clean face's reaction O–H* + MoO₂Cl₂ → O–MoOCl₂(OH)* wasn't searched here.", "The clean face's reaction Si–H* + MoO₂Cl₂ → Si–(MoO₂Cl₂·H)* wasn't searched here."], "rates": {"celsius": [250, 400, 550], "gas_pressure_Pa": 10, "log10_collisions_with_a_site_per_second": [4.2, 4.2, 4.1], "the_whole_molecule": {"vibrations": "estimated", "entropy_of_adsorption_J_per_mol_K_at_400_C_and_1_bar": -194, "desorption": {"log10_prefactor_per_second_at_400_C": 18.1, "arrhenius_activation_energy_eV_at_400_C": {"r²SCAN+rVV10": 0.8, "optB88-vdW": 0.88, "HSE06-D3(BJ)": 0.91}, "log10_rate_constant_per_second": {"r²SCAN+rVV10": [10.3, 12.0, 13.1], "rev-vdW-DF2": [11.9, "at once", "at once"], "optB88-vdW": [9.6, 11.5, 12.7], "HSE06-D3(BJ)": [9.3, 11.2, 12.5], "spread": [2.6, null, null]}}, "log10_share_of_sites_taken_if_it_did_not_react": {"r²SCAN+rVV10": [-6.1, -7.9, -9.0], "rev-vdW-DF2": [-7.7, -9.1, -10.0], "optB88-vdW": [-5.4, -7.3, -8.6], "HSE06-D3(BJ)": [-5.1, -7.1, -8.4], "spread": [2.6, 2.0, 1.6]}}, "reactions": [{"equation": "O–H* + MoO₂Cl₂ → O–MoO₂Cl* + HCl", "vibrations": "calculated and from the clean face and estimated", "over_its_transition_state_from_the_bound_molecule": {"log10_prefactor_per_second_at_400_C": 13.2, "arrhenius_activation_energy_eV_at_400_C": {"r²SCAN+rVV10": 0.9, "rev-vdW-DF2": 0.83, "optB88-vdW": 0.87, "HSE06-D3(BJ)": 0.9}, "log10_rate_constant_per_second": {"r²SCAN+rVV10": [4.6, 6.5, 7.7], "rev-vdW-DF2": [5.2, 7.0, 8.1], "optB88-vdW": [4.9, 6.7, 7.9], "HSE06-D3(BJ)": [4.5, 6.5, 7.7], "spread": [0.7, 0.5, 0.4]}}, "log10_chance_that_a_colliding_molecule_reacts_before_it_leaves": {"r²SCAN+rVV10": [-5.7, -5.5, -5.4], "rev-vdW-DF2": [-6.7, -6.3, -6.0], "optB88-vdW": [-4.7, -4.8, -4.8], "HSE06-D3(BJ)": [-4.7, -4.8, -4.8], "spread": [2.0, 1.5, 1.2]}, "log10_rate_per_site_per_second_if_it_were_the_only_reaction": {"r²SCAN+rVV10": [-1.5, -1.4, -1.3], "rev-vdW-DF2": [-2.4, -2.1, -1.9], "optB88-vdW": [-0.5, -0.6, -0.6], "HSE06-D3(BJ)": [-0.5, -0.6, -0.7], "spread": [1.9, 1.5, 1.3]}}, {"equation": "O–[C₃H₉Si]* + MoO₂Cl₂ → O–MoOCl₂(O[C₃H₉Si])*, where the inhibitor's group is in square brackets", "note": "By r²SCAN+rVV10 at 400 °C its product mostly falls back, so its rate rests on the assumed further step, and would be higher if that is quicker.", "vibrations": "estimated", "over_its_transition_state_from_the_bound_molecule": {"log10_prefactor_per_second_at_400_C": 13.2, "log10_rate_constant_per_second": {"r²SCAN+rVV10": [-2.5, 1.0, 3.2], "rev-vdW-DF2": [-1.4, 1.8, 3.9], "optB88-vdW": [-1.8, 1.5, 3.7], "HSE06-D3(BJ)": [-4.1, -0.3, 2.2], "spread": [2.7, 2.1, 1.7]}}, "log10_rate_per_site_per_second_if_it_were_the_only_reaction": {"r²SCAN+rVV10": [-8.7, -9.2, -10.1], "rev-vdW-DF2": [-9.3, -10.0, -10.7], "optB88-vdW": [-7.3, -8.4, -9.4], "HSE06-D3(BJ)": [-9.2, -9.4, -10.2], "spread": [2.0, 1.6, 1.3]}}]}}, "run_times": ["annealing of the layer with the learned potential PET-MAD and D3(BJ), 2 runs (120 to 132 atoms): 307 to 478 s each on 16 vCPUs (AMD EPYC, Intel Xeon).", "search for the precursor's poses on the layer with the learned potential PET-MAD and D3(BJ), 2 runs (125 to 137 atoms): 616 to 823 s each on 16 vCPUs (AMD EPYC, Intel Xeon).", "search for the precursor's reaction in the layer with the learned potential PET-MAD and D3(BJ), 3 runs (125 to 137 atoms): 1,163 to 3,165 s each on 16 vCPUs (AMD EPYC, Intel Xeon).", "r²SCAN+rVV10 relaxation of a molecule in the DFT code, with the learned potential PET-MAD choosing the steps, 2 runs (2 to 5 atoms): 15 to 22 s each on 8 vCPUs (AMD EPYC).", "r²SCAN+rVV10 single point of a molecule in the DFT code, with a search for lower electronic states, 2 runs (2 to 5 atoms): 16 to 33 s each on 8 vCPUs (AMD EPYC).", "r²SCAN+rVV10 relaxation, with the learned potential PET-MAD choosing the steps, 16 runs (120 to 137 atoms): 25 to 142 s each on 16 vCPUs (AMD EPYC, Intel Xeon).", "anneals by molecular dynamics, and relaxations with a learned potential, and not DFT, 7 runs (125 to 137 atoms): 97 to 158 s each on one shared H100.", "r²SCAN+rVV10 single point, with a search for lower electronic states, 12 runs (120 to 137 atoms): 97 to 990 s each on 16 vCPUs (AMD EPYC, Intel Xeon).", "r²SCAN+rVV10 search for a saddle in the DFT code, with the learned potential PET-MAD choosing the steps, 5 runs (125 to 137 atoms): 117 to 1,394 s each on 16 vCPUs (AMD EPYC, Intel Xeon).", "rev-vdW-DF2 single point, with a search for lower electronic states, 3 runs (120 to 132 atoms): 49 to 158 s each on 16 vCPUs (AMD EPYC, Intel Xeon).", "optB88-vdW single point, with a search for lower electronic states, 3 runs (120 to 132 atoms): 59 to 103 s each on 16 vCPUs (AMD EPYC, Intel Xeon).", "HSE06-D3(BJ) single point, with a search for lower electronic states, 3 runs (120 to 132 atoms): 443 to 926 s each on 16 vCPUs (AMD EPYC, Intel Xeon).", "rev-vdW-DF2 single point of a molecule in the DFT code, with a search for lower electronic states, 2 runs (2 to 5 atoms): 15 to 16 s each on 8 vCPUs (AMD EPYC).", "optB88-vdW single point of a molecule in the DFT code, with a search for lower electronic states, 2 runs (2 to 5 atoms): 11 to 15 s each on 8 vCPUs (AMD EPYC).", "HSE06-D3(BJ) single point of a molecule in the DFT code, with a search for lower electronic states, 2 runs (2 to 5 atoms): 14 to 23 s each on 8 vCPUs (AMD EPYC).", "rev-vdW-DF2 single points on 3 structures in the DFT code, with a search for lower electronic states (137 atoms): 1,299 s on 16 vCPUs (Intel Xeon).", "optB88-vdW single points on 3 structures in the DFT code, with a search for lower electronic states (137 atoms): 415 s on 16 vCPUs (AMD EPYC).", "HSE06-D3(BJ) single points on 3 structures in the DFT code, with a search for lower electronic states (137 atoms): 2,015 s on 16 vCPUs (AMD EPYC).", "rev-vdW-DF2 single points on 5 structures in the DFT code, with a search for lower electronic states (125 atoms): 3,428 s on 16 vCPUs (Intel Xeon).", "optB88-vdW single points on 5 structures in the DFT code, with a search for lower electronic states (125 atoms): 517 s on 16 vCPUs (AMD EPYC).", "HSE06-D3(BJ) single points on 5 structures in the DFT code, with a search for lower electronic states (125 atoms): 4,622 s on 16 vCPUs (Intel Xeon).", "r²SCAN+rVV10 force constants by finite differences in the DFT code, 2 runs (120 to 125 atoms): 345 to 579 s each on 16 vCPUs (AMD EPYC).", "r²SCAN+rVV10 force constants by finite differences in the DFT code (5 atoms): 143 s on 8 vCPUs (AMD EPYC)."]}